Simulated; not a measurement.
{"formula": "SrFe2In9", "space_group": "P6/mmm", "property": "magnetic moments under pressure", "method": {"name": "r²SCAN, from cells of slightly less and more volume with the shape and atoms relaxed, at 0 K", "program": "dft", "known_error": "In our tests of r²SCAN on three strongly magnetic metals, the net moment's fall with pressure was within 12% of the measured one in two of them, but three times too small in YFe₂, and in 29 crystals whose d ln m/d ln V was 1 or more, another meta-GGA found no magnetic order in half, and typically differed by a factor of two in the rest."}, "notes": ["The remaining notes are on the crystal's structure and ground state.", "r²SCAN puts the magnetic metals Cr, Fe and Co too low in energy beside many of their compounds, so one that has been made can seem unstable, most of all where that element is among its competing phases.", "r²SCAN can give a metal moments that are too large, or that the real one lacks, and can choose the wrong order."], "values": {"log_moment_slope_with_log_volume": 1.59, "hydrostatic_bulk_modulus_GPa": 48.6}, "structure": {"cell": {"a": 8.919, "c": 4.177}, "sites": [["Sr", "1a", 0, 0, 0], ["Fe", "2c", "1/3", "2/3", 0], ["In", "3f", 0.5, 0, 0], ["In", "6m", 0.2053, 0.4106, 0.5]], "relaxed_in": "r²SCAN", "starting_structure": "a guess, made by putting other elements into a structure that a learned potential had relaxed, and scaling its cell"}, "ground_state": {"method": "r²SCAN", "program": "dft", "energy_above_hull_meV_per_atom": 95, "magnetic_order": "antiferromagnetic"}, "notes_on_the_results": {"notes": ["With 2% less and more volume (steps of 0.02 in ln V), and the shape and atoms relaxed, in the same magnetic order, the pressure changes by +1.02 and −0.92 GPa, which is a bulk modulus of 48.6 GPa. Each 1% of volume changes a by 0.28% and c by 0.44%.", "The integral of the spin density's size, which is 0.50 μB per atom, changes by −3.29% when squeezed and by +3.05% when stretched, so d ln m/d ln V is 1.59."]}, "run_times": {"this_property": ["r²SCAN relaxation in a fixed cell, 8 runs (24 atoms, 180 k-points, spin-polarised): from 43 s (1 step) to 2.5 min (3 steps) on 16 vCPUs, summing to 13 min."]}}